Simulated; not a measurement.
{"formula": "Li4RuSbO6", "space_group": "C2", "property": "orbital make-up of the electronic states", "method": {"name": "r²SCAN, with Löwdin's projections of the states", "program": "our DFT code", "known_error": "In our tests on 61 crystals, our DFT code and VASP agreed within 0.05 eV on a centre and 1 point on a share nine times in ten, but another choice of orbitals often changes a share by 10 to 60% of itself, and typically moves a centre by 0.1 eV, or by 0.3 for an early metal's d and 0.7 for a metal's p."}, "notes": ["Our DFT code projects the states on free atoms' orbitals, made orthogonal by Löwdin's method, and our own script averages over energy, so counts and shares are approximate.", "A shell's centre is the mean energy of the middle 80% of its filled states, over all its element's atoms, and its marks are the means around their 10% and 90% points. Its count includes its share of the bonds, so a formally empty shell has one too.", "What a shell has below the lowest energy that is counted, as in the 2s bands of N, O and F, is left out, so its count can be short.", "Energies are from the valence-band top, and states are counted down to −12 eV, or −17 for Sb 5s. A shell may have gaps between its marks, so its centre is a mean and needn't be a level. Weight in a distant band can pull a mark far out, and the centre too.", "The shares of the highest filled and the lowest empty state are means over any states that are degenerate with them. Those within 0.3 eV can differ, since a flatter band nearby can outweigh that state.", "The rest of the states lies in shells that aren't named, such as most elements' outer s, or in no orbital, as between the atoms. Most metals' empty p shells aren't projected on, so their neighbours' counts and shares take in part of that weight.", "These states are calculated without spin–orbit coupling, which would split Sb 5p.", "The remaining notes are on the crystal's structure and ground state.", "The magnetic orders were compared without spin–orbit coupling, which is strong on Ru, and can change which is lowest.", "r²SCAN can choose the wrong magnetic order, or give one to a crystal that really has none."], "caution": "The crystal's structure or ground state is in some doubt; see the notes after the results.", "values": {"filled_shells": {"Ru 4d": {"electrons_per_atom": 6.3, "centre_eV": -2.48, "lower_mark_eV": -6.6, "upper_mark_eV": -0.2}, "Sb 5s": {"electrons_per_atom": 0.8, "centre_eV": -9.54, "lower_mark_eV": -9.9, "upper_mark_eV": -3.9}, "Sb 5p": {"electrons_per_atom": 1.1, "centre_eV": -6.8, "lower_mark_eV": -7.3, "upper_mark_eV": -4.8}, "O 2p": {"electrons_per_atom": 5.1, "centre_eV": -4.54, "lower_mark_eV": -7.1, "upper_mark_eV": -2.9}}, "shares_within_0.3_eV_of_the_valence_band_top_percent": {"Ru 4d": 75, "O 2p": 22, "Sb 5s": 1, "Sb 5p": 1, "the rest": 2}, "shares_within_0.3_eV_of_the_conduction_band_bottom_percent": {"Ru 4d": 77, "O 2p": 19, "Sb 5s": 1, "the rest": 2}, "shares_of_the_highest_filled_state_percent": {"Ru 4d": 71, "O 2p": 27, "the rest": 1}, "shares_of_the_lowest_empty_state_percent": {"Ru 4d": 76, "O 2p": 21, "Sb 5s": 1, "the rest": 2}}, "structure": {"cell": {"a": 5.25, "b": 8.98, "c": 5.124, "beta": 110.16}, "sites": [["Li", "2a", 0, 0, 0], ["Li", "2a", 0, 0.3185, 0], ["Li", "2a", 0, 0.6849, 0], ["Li", "2b", 0, 0.1678, 0.5], ["Ru", "2b", 0, 0.8356, 0.5], ["Sb", "2b", 0, 0.4986, 0.5], ["O", "4c", 0.2299, 0.6612, 0.7344], ["O", "4c", 0.2422, 0.3431, 0.7372], ["O", "4c", 0.2431, 0.4914, 0.2719]], "relaxed_in": "r²SCAN", "starting_structure": "a calculated one from the Open Quantum Materials Database"}, "ground_state": {"method": "r²SCAN", "program": "our DFT code", "energy_above_hull_meV_per_atom": 28, "magnetic_order": "antiferromagnetic"}, "notes_on_the_results": {"notes": ["The remaining notes are on the crystal's structure and ground state.", "Without a U, the gap in r²SCAN of a compound with moments on an open d shell can be several times too narrow."]}, "run_times": {"this_property": ["Our DFT code, r²SCAN single point with density of states (24 atoms, 147 k-points, 1,014-point k-mesh for the density of states, spin-polarised): 2.4 min on 16 vCPUs (Intel Xeon)."]}}